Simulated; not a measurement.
{"material": "amorphous SiO₂/largely crystalline HfO₂ with an oxide layer of 50% Ba and 50% Dy", "family": "dipole layers between amorphous silica and largely crystalline hafnia", "design": {"dopant": "Dy", "codopant": "Ba", "share": 50}, "added_cations_1e14_per_cm2": {"Ba": 3.63, "Dy": 3.63}, "method": "Learned potentials made this structure. NEP89 quenched the two films, and PET-MAD relaxed them, and then, with every mass set to 25 u, melted the middle of the stack at 5000 K, held it at 3200 K for 4.5 ps, cooled it to 1400 K in 9 ps and then to 100 K, and relaxed it. r²SCAN in our DFT code at 500 eV (PAW, Γ point, dipole correction) then relaxed it for up to 12 steps, towards 0.12 eV/Å. Atoms tagged 0 stayed where the potentials put them, and those tagged 2 moved as one body. The undoped stacks' and crystalline oxides' values were calculated beforehand in our DFT code, with the same PAW files. A threshold shift is the vacuum step of a blank, which is the same stack with a layer of HfO₂, less this stack's. The learned potential is poor for open 4f shells, so it melted Y in place of Dy, and only the DFT relaxation tells the two apart. There Dy is trivalent, with its 4f electrons held in the core, so their levels are left out of the gap.", "check_against_measurements": "This method missed its check: for six elements, differences between mean shifts were 0.32 V off, where 0.25 was allowed and predicting no change gives 0.44. That supports a large change's direction, and not its size. The other quantities are unchecked. No measured shift was compared for Ba. Measured with Dy alone, in other stacks: about −0.25 V from a 1 nm cap, of which an unknown share reached the interface (Van Elshocht et al., Journal of Vacuum Science and Technology B 27, 209, 2009).", "limits": "There is no silicon channel, gate metal or fixed charge, and the layer was put at the interface by hand. The potentials have no explicit long-range electrostatics. PET-MAD's energies favour large dipoles more than r²SCAN's do, so it probably exaggerates differences between layers. The slab's free faces can set its gap. The melt's height is fixed by an assumed volume for each oxide, which the added thickness mostly repeats.", "note": "This is one small glass. Its step scatters from glass to glass by 0.6 to 1.2 V, depending on the layer, so only the mean of many is a prediction. A state's shares are as our DFT code divides it among the atoms, and another division would give other shares.", "caution": "Some of these results are doubtful; see the notes after them.", "zero_of_the_shifts": "The blank only adds HfO₂ to HfO₂, which should shift nothing, yet its vacuum step lies 0.26 ± 0.05 V from that of the stack with no layer, for an unknown cause. So the zero of these shifts is unsure by about that much, and those from the blank were mostly more negative than the measured ones.", "threshold_shift_of_all_cells_V": {"mean": -0.98, "standard_error": 0.08, "cells": 128, "mean_from_the_stack_with_no_layer": -0.715}, "r2SCAN": {"vacuum_step_hafnia_less_silica_eV": 0.248, "slab_gap_eV": 3.297, "highest_filled_state_shares": {"O": 0.93, "Si": 0.0, "Hf": 0.03, "Ba": 0.04, "Dy": 0.0}, "lowest_empty_state_shares": {"O": 0.71, "Si": 0.22, "Hf": 0.01, "Ba": 0.04, "Dy": 0.02}, "threshold_shift_V": -1.95, "largest_force_left_eV_per_angstrom": 0.085, "dopants": {"Ba": {"effective_coordination_number": 5.05, "oxygen_bond_angstrom": 2.638, "share_of_its_oxygens_on_Si": 0.38, "share_of_its_oxygens_on_Hf": 0.62}, "Dy": {"effective_coordination_number": 4.72, "oxygen_bond_angstrom": 2.21, "share_of_its_oxygens_on_Si": 0.5, "share_of_its_oxygens_on_Hf": 0.44}}, "Si_O_Si_bridges": 43, "oxygens_on_one_Si": 10, "O_O_bonds": 0}, "structure_from_the_learned_potentials": {"cell_angstrom": [10.5, 10.5, 29.0], "elements": "O O O O O Si Si Si Si O Si Si O O O O O O O O Si Si O O Si Si O O O O Si O O Si Si O O Si O O Si Si Si Si O Si O O O O O O Si Si O O O Si O O O O O Si O O O O O Si O O Hf O Hf Hf Hf Hf O O O O O O O O O O O Hf O O O O O O O O O O O O O O Hf Hf Hf O O O O O Hf Hf Hf O O O O O Hf Hf Hf Hf Hf Hf O Hf O Hf Hf O O O O O Hf Hf O O Hf O O O O Ba Ba Dy O Dy O Dy O Dy O Ba O Ba O O O O", "tags": "011010011110010011100101011000111100001111111011100001110000000000111001221111211121211221222121121212211212212121211212122122221122111121222112111111111111111111", "positions_angstrom": [[1.5, 6.109, 8.458], [10.408, 1.749, 11.403], [10.189, 9.685, 11.712], [9.453, 1.032, 5.131], [10.03, 7.278, 12.56], [4.208, 8.184, 6.136], [9.647, 2.476, 5.926], [10.348, 3.328, 11.072], [0.339, 8.194, 11.52], [3.538, 9.476, 10.117], [8.118, 4.636, 9.329], [3.072, 6.487, 8.324], [7.533, 4.379, 7.827], [10.485, 3.969, 12.593], [8.498, 3.562, 5.512], [2.8, 2.696, 7.45], [2.502, 1.713, 9.838], [1.225, 3.839, 10.332], [4.57, 7.871, 11.951], [9.347, 2.106, 7.489], [7.524, 4.675, 6.241], [1.557, 3.893, 13.269], [7.769, 8.031, 7.57], [4.113, 3.79, 10.491], [6.704, 9.218, 7.599], [0.026, 6.714, 8.781], [3.95, 8.091, 14.941], [3.265, 4.152, 5.366], [8.193, 6.123, 5.856], [9.105, 8.671, 5.33], [2.653, 3.08, 10.718], [5.416, 5.225, 12.362], [9.126, 0.415, 9.612], [6.469, 1.258, 12.097], [9.963, 10.041, 5.642], [0.976, 9.902, 5.123], [5.645, 8.907, 6.414], [2.952, 1.328, 8.314], [5.578, 0.356, 11.067], [1.318, 3.701, 14.855], [5.453, 8.354, 15.455], [3.396, 8.075, 10.903], [9.421, 0.499, 11.189], [5.598, 4.184, 11.176], [9.24, 5.815, 9.267], [2.338, 2.895, 5.893], [8.011, 0.7, 11.966], [3.484, 6.815, 9.859], [6.749, 4.923, 10.186], [3.351, 7.867, 7.489], [0.69, 3.065, 5.761], [9.98, 10.101, 7.264], [4.397, 5.188, 6.004], [4.915, 10.23, 9.733], [5.962, 9.169, 9.065], [6.56, 8.341, 14.293], [5.934, 4.643, 5.801], [2.359, 10.478, 5.738], [3.961, 5.355, 7.572], [3.424, 9.337, 5.316], [2.252, 0.192, 7.37], [2.692, 1.472, 5.143], [4.458, 0.77, 8.578], [8.807, 7.499, 6.463], [10.143, 7.243, 7.326], [4.354, 6.725, 5.389], [0.118, 7.824, 9.946], [8.987, 3.545, 10.207], [6.327, 2.787, 11.576], [9.003, 0.622, 8.046], [7.481, 0.161, 7.616], [1.967, 8.131, 11.742], [4.002, 4.923, 23.448], [5.152, 3.172, 23.873], [8.21, 8.577, 19.815], [5.658, 3.093, 18.479], [0.652, 6.744, 18.076], [0.265, 10.159, 18.482], [10.402, 3.181, 23.877], [1.606, 10.147, 20.224], [4.171, 6.584, 19.95], [1.676, 3.203, 20.186], [2.71, 3.179, 23.824], [4.397, 1.412, 17.877], [5.473, 4.923, 22.059], [6.78, 3.2, 20.19], [5.904, 3.063, 16.299], [5.472, 8.425, 22.057], [10.399, 10.18, 23.872], [5.557, 10.187, 18.53], [7.957, 10.179, 23.823], [7.999, 8.428, 21.865], [5.473, 1.426, 22.054], [4.463, 8.41, 18.28], [2.707, 10.176, 23.82], [9.382, 10.191, 20.14], [1.92, 5.031, 17.88], [2.751, 1.431, 21.865], [1.682, 1.176, 18.092], [2.75, 8.43, 21.86], [9.277, 3.128, 19.78], [5.149, 10.175, 23.87], [5.147, 6.673, 23.872], [6.041, 1.175, 13.645], [5.619, 6.724, 18.534], [1.338, 10.181, 22.347], [2.861, 1.448, 19.677], [8.0, 4.927, 21.868], [10.398, 6.678, 23.873], [1.8, 8.502, 18.146], [7.955, 6.682, 23.823], [6.985, 8.582, 18.256], [6.591, 3.175, 22.347], [8.284, 1.391, 19.721], [1.341, 3.182, 22.349], [4.106, 10.266, 19.926], [7.051, 6.686, 20.127], [8.002, 1.431, 21.866], [6.811, 10.161, 20.228], [7.959, 3.179, 23.824], [2.938, 4.864, 19.682], [4.0, 8.424, 23.446], [9.25, 8.428, 23.451], [8.218, 4.793, 19.756], [6.587, 6.675, 22.348], [9.253, 4.928, 23.452], [2.706, 6.68, 23.816], [4.005, 1.425, 23.448], [1.61, 6.662, 20.107], [5.348, 1.351, 15.512], [6.588, 10.176, 22.347], [0.222, 8.43, 22.061], [4.124, 3.124, 19.799], [6.829, 1.365, 18.282], [9.719, 8.225, 18.536], [0.232, 6.731, 16.111], [9.254, 1.43, 23.452], [3.003, 8.427, 19.756], [0.223, 1.434, 22.061], [2.751, 4.925, 21.863], [1.336, 6.679, 22.344], [0.112, 9.895, 16.482], [5.916, 7.099, 16.458], [0.221, 4.929, 22.059], [7.012, 4.876, 18.071], [8.659, 8.565, 16.047], [7.165, 7.321, 12.106], [10.267, 5.843, 14.22], [8.202, 5.651, 14.535], [3.266, 3.901, 16.198], [4.5, 4.878, 18.001], [6.54, 5.106, 15.726], [1.962, 5.455, 13.144], [3.846, 6.432, 13.46], [5.515, 9.879, 16.222], [2.392, 9.984, 15.878], [4.454, 5.072, 15.0], [0.043, 3.165, 17.558], [3.555, 1.855, 15.246], [9.678, 5.577, 18.733], [9.395, 1.082, 18.086], [2.479, 2.898, 12.355]]}, "structure_after_r2SCAN": {"cell_angstrom": [10.5, 10.5, 29.0], "elements": "O O O O O Si Si Si Si O Si Si O O O O O O O O Si Si O O Si Si O O O O Si O O Si Si O O Si O O Si Si Si Si O Si O O O O O O Si Si O O O Si O O O O O Si O O O O O Si O O Hf O Hf Hf Hf Hf O O O O O O O O O O O Hf O O O O O O O O O O O O O O Hf Hf Hf O O O O O Hf Hf Hf O O O O O Hf Hf Hf Hf Hf Hf O Hf O Hf Hf O O O O O Hf Hf O O Hf O O O O Ba Ba Dy O Dy O Dy O Dy O Ba O Ba O O O O", "tags": "011010011110010011100101011000111100001111111011100001110000000000111001221111211121211221222121121212211212212121211212122122221122111121222112111111111111111111", "positions_angstrom": [[1.5, 6.109, 8.458], [10.463, 1.691, 11.303], [10.229, 9.667, 11.7], [9.453, 1.032, 5.131], [10.032, 7.238, 12.505], [4.208, 8.184, 6.136], [9.647, 2.476, 5.926], [10.379, 3.268, 10.995], [0.35, 8.168, 11.496], [3.533, 9.468, 10.1], [8.134, 4.607, 9.322], [3.072, 6.487, 8.324], [7.533, 4.379, 7.827], [10.47, 3.876, 12.518], [8.498, 3.562, 5.512], [2.8, 2.696, 7.45], [2.482, 1.668, 9.826], [1.253, 3.811, 10.272], [4.59, 7.857, 11.912], [9.347, 2.106, 7.489], [7.524, 4.675, 6.241], [1.547, 3.828, 13.2], [7.769, 8.031, 7.57], [4.14, 3.711, 10.442], [6.704, 9.218, 7.599], [0.026, 6.707, 8.78], [3.872, 7.951, 14.857], [3.265, 4.152, 5.366], [8.193, 6.123, 5.856], [9.105, 8.671, 5.33], [2.666, 3.04, 10.689], [5.399, 5.176, 12.308], [9.108, 0.36, 9.6], [6.494, 1.201, 12.102], [9.963, 10.041, 5.642], [0.976, 9.902, 5.123], [5.645, 8.907, 6.414], [2.952, 1.328, 8.314], [5.61, 0.335, 11.034], [1.297, 3.637, 14.77], [5.386, 8.194, 15.346], [3.411, 8.066, 10.889], [9.442, 0.463, 11.17], [5.609, 4.111, 11.16], [9.242, 5.802, 9.263], [2.338, 2.895, 5.893], [8.051, 0.685, 11.959], [3.498, 6.801, 9.846], [6.768, 4.851, 10.178], [3.351, 7.867, 7.489], [0.69, 3.065, 5.761], [9.98, 10.101, 7.264], [4.397, 5.188, 6.004], [4.915, 10.214, 9.726], [5.949, 9.149, 9.044], [6.467, 8.16, 14.163], [5.934, 4.643, 5.801], [2.359, 10.478, 5.738], [3.961, 5.355, 7.572], [3.424, 9.337, 5.316], [2.252, 0.192, 7.37], [2.692, 1.472, 5.143], [4.458, 0.77, 8.578], [8.807, 7.499, 6.463], [10.143, 7.243, 7.326], [4.354, 6.725, 5.389], [0.112, 7.837, 9.916], [9.02, 3.491, 10.13], [6.349, 2.739, 11.6], [9.003, 0.622, 8.046], [7.481, 0.161, 7.616], [1.973, 8.095, 11.71], [3.986, 4.735, 23.257], [5.136, 2.984, 23.682], [8.196, 8.403, 19.635], [5.653, 2.934, 18.298], [0.638, 6.573, 17.916], [0.242, 9.976, 18.294], [10.386, 2.994, 23.686], [1.584, 9.96, 20.023], [4.158, 6.404, 19.805], [1.652, 3.025, 19.975], [2.694, 2.992, 23.633], [4.398, 1.234, 17.63], [5.456, 4.735, 21.868], [6.759, 3.025, 19.995], [5.812, 2.968, 16.129], [5.455, 8.237, 21.866], [10.382, 9.993, 23.681], [5.545, 10.003, 18.355], [7.941, 9.991, 23.631], [7.983, 8.241, 21.674], [5.457, 1.238, 21.863], [4.462, 8.222, 18.143], [2.691, 9.988, 23.628], [9.367, 10.016, 19.95], [1.916, 4.874, 17.695], [2.735, 1.244, 21.674], [1.672, 0.985, 17.889], [2.733, 8.242, 21.669], [9.247, 2.942, 19.594], [5.133, 9.987, 23.678], [5.131, 6.485, 23.681], [6.066, 1.051, 13.631], [5.594, 6.535, 18.392], [1.321, 9.994, 22.156], [2.826, 1.272, 19.492], [7.984, 4.74, 21.676], [10.382, 6.49, 23.682], [1.794, 8.322, 17.94], [7.939, 6.494, 23.632], [6.984, 8.419, 18.069], [6.575, 2.988, 22.156], [8.259, 1.207, 19.524], [1.325, 2.994, 22.158], [4.083, 10.112, 19.727], [7.045, 6.504, 19.937], [7.986, 1.243, 21.675], [6.798, 9.989, 20.033], [7.943, 2.991, 23.633], [2.924, 4.693, 19.51], [3.984, 8.236, 23.254], [9.234, 8.24, 23.259], [8.201, 4.611, 19.575], [6.571, 6.487, 22.157], [9.237, 4.74, 23.26], [2.69, 6.492, 23.624], [3.989, 1.237, 23.257], [1.596, 6.485, 19.91], [5.257, 1.208, 15.483], [6.572, 9.989, 22.156], [0.206, 8.242, 21.869], [4.1, 2.933, 19.58], [6.808, 1.198, 18.058], [9.712, 8.042, 18.371], [0.137, 6.564, 15.969], [9.238, 1.243, 23.26], [2.978, 8.26, 19.57], [0.207, 1.246, 21.87], [2.735, 4.737, 21.672], [1.32, 6.491, 22.153], [0.07, 9.717, 16.286], [5.868, 6.929, 16.315], [0.205, 4.741, 21.867], [7.006, 4.698, 17.866], [8.591, 8.42, 15.91], [7.185, 7.174, 12.06], [10.211, 5.727, 14.094], [8.13, 5.562, 14.292], [3.261, 3.769, 16.088], [4.488, 4.733, 17.85], [6.488, 4.975, 15.54], [1.925, 5.382, 13.006], [3.804, 6.357, 13.363], [5.474, 9.697, 16.09], [2.307, 9.884, 15.637], [4.39, 4.98, 14.868], [0.042, 2.998, 17.42], [3.508, 1.749, 15.067], [9.675, 5.394, 18.581], [9.373, 0.898, 17.895], [2.479, 2.827, 12.306]]}, "notes_on_the_results": {"known_limit": "Where our DFT code holds a lanthanide's 4f shell in the core, it uses pslibrary's PAW files with an added f projector. That projector was set by agreement with VASP, so a repeat in VASP isn't wholly independent. "}, "run_times": ["melt and quench of 2 cells with the learned potential PET-MAD, 64 runs (162 atoms): 2,044 to 5,319 s each on 4 vCPUs (AMD EPYC, Intel Xeon).", "r²SCAN relaxation in our DFT code, 128 runs (162 atoms): 120 to 1,355 s each on 16 vCPUs (AMD EPYC, Intel Xeon).", "HSE06 single point in our DFT code, 4 runs (162 atoms): 487 to 841 s each on 16 vCPUs (AMD EPYC)."]}